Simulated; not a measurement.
{"formula": "CeAmS3", "space_group": "Pnma", "property": "Bader charges", "method": {"name": "r²SCAN, with Bader's analysis of the density", "program": "our DFT code", "known_error": "In our tests on over 100 crystals, our DFT code's and VASP's mean charges of an element differed by 0.01 e in the median, and by about 0.3 e at most, in perchlorates, where our DFT code's match a calculation with all the electrons."}, "notes": ["A Bader charge is not an oxidation state: in a salt it's usually smaller, and in an alloy it also counts how the atoms share the space.", "Our own script averages the atoms' charges, and gives any maximum of the density on a bond between two like atoms of a non-metal or metalloid to those atoms.", "The values leave out spin–orbit coupling.", "The remaining notes are on the crystal's structure and ground state.", "Nearly all the compounds of Am from which the hull is built are copies of like elements' compounds, so a missing competing phase is likelier than usual.", "r²SCAN leaves the 4f electron of trivalent Ce at the Fermi level, which can make an insulator a metal. A partly filled 4f shell has several states in r²SCAN, and a calculation can end in one that is up to 0.1 eV per atom above the lowest.", "A partly filled 5f shell has several states in r²SCAN, and a calculation can end in one that is up to 0.1 eV per atom above the lowest, with another gap and another ranking of the magnetic orders. In our tests against measurement, r²SCAN bound trivalent americium too weakly, by about 0.8 eV for each Am atom, and tetravalent by 0.4. So it can make americium divalent where it really isn't.", "The ground state's moments on americium are the spins alone, without the orbital moments that spin–orbit coupling brings. In trivalent americium, the usual kind, the orbital moment cancels the spin, so americium may really have no moment.", "r²SCAN puts the filled 5f levels of americium too high and the empty ones too low, which can close a gap.", "r²SCAN can give a metal moments that are too large, or that the real one lacks, and can choose the wrong order."], "caution": "Some of these results are doubtful; see the notes after them.", "values": {"mean_charges_e": null}, "structure": {"cell": {"a": 7.477, "b": 4.05, "c": 15.41}, "sites": [["Ce", "4c", 0.1332, 0.25, 0.2047], ["Am", "4c", 0.271, 0.25, 0.9587], ["S", "4c", 0.0088, 0.25, 0.3904], ["S", "4c", 0.1546, 0.25, 0.7813], ["S", "4c", 0.3741, 0.25, 0.567]], "relaxed_in": "r²SCAN", "starting_structure": "a guess, made by putting other elements into another crystal's structure, with its cell estimated from like compounds, by learned potentials and a fit to DFT's volumes"}, "ground_state": {"method": "r²SCAN", "program": "our DFT code", "energy_above_hull_meV_per_atom": 24, "magnetic_order": "antiferromagnetic"}, "notes_on_the_results": {"notes": ["A run for this analysis departs from the ground state's: the energy differs by over 25 meV per atom and a moment differs by 4.04 μB. So one of the two isn't converged, or they are in different states. For that reason its figures, which follow, don't count as the crystal's values.", "Bader charges, in e, as each element's mean: Ce +1.87, Am +1.78 and S −1.22.", "The atoms' regions have mean volumes, in Å³, of: Ce 19.4, Am 19.9 and S 25.8.", "The remaining notes are on the crystal's structure and ground state.", "Three compounds that might be among its lowest competing phases, Ce₄Am₁₁S₂₂ (structure by analogy, space group C2/m, with 37 atoms in its primitive cell), Ce₂AmS₅ (structure by analogy, space group Pna2_1, with 32 atoms in its primitive cell) and Ce₃AmS₆ (structure by analogy, space group P2_1/m, with 20 atoms in its primitive cell), went uncalculated, so the energy above the hull may be too low.", "One structure of this formula that might lie lower, CeAmS₃ (structure by analogy, space group P2_1/m, with 40 atoms in its primitive cell), went uncalculated, so the energy above the hull may be too low.", "A further run with spin–orbit coupling ended with markedly other moments than the ground state's, which may or may not be the coupling's doing."]}, "run_times": {"this_property": ["Our DFT code, r²SCAN single point with Bader charges, with its SCF unconverged (20 atoms, 216 k-points, spin-polarised): 10 min on 16 vCPUs (Intel Xeon).", "Our DFT code, r²SCAN single point with Bader charges (20 atoms, 216 k-points, spin-polarised): 37 min on 32 vCPUs (Intel Xeon).", "Together these used 22 vCPU-hours."]}}